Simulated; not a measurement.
{"formula": "NaLiCrCl6", "space_group": "P312", "property": "band gap", "method": {"name": "HSE06, without phonons or spin–orbit coupling", "program": "dft", "known_error": "In our tests on 44 magnetic insulators of 3d metals, HSE06 missed the measured gap, mostly an edge of absorption, by 0.7 eV on average, and was usually too wide."}, "notes": ["HSE06 can hold up moments and open a false gap in a compound that is really a metal, as many with one d electron or a mixed valence are.", "The remaining notes are on the crystal's structure and ground state.", "r²SCAN+U can choose the wrong magnetic order, or give one to a crystal that really has none."], "caution": "The crystal's structure or ground state is in some doubt; see the notes after the results.", "structure": {"cell": {"a": 6.316, "c": 5.776}, "sites": [["Na", "1a", 0, 0, 0], ["Li", "1d", "1/3", "2/3", 0.5], ["Cr", "1f", "2/3", "1/3", 0.5], ["Cl", "6l", 0.3726, 0.0224, 0.7299]], "relaxed_in": "r²SCAN+U (U = 1 eV on Cr)", "starting_structure": "a calculated one from the Alexandria database"}, "values": {"band_gap_eV": 0.75, "gap_type": "direct", "valence_top_at": "Γ", "conduction_bottom_at": "Γ", "least_direct_gap_eV": 0.75, "sizes_of_the_largest_moments_within_atomic_spheres_μB": {"Cr": 2.13}}, "ground_state": {"method": "r²SCAN+U", "program": "dft", "energy_above_hull_meV_per_atom": 88, "band_gap_eV": 0.0, "magnetic_order": "ferromagnetic"}, "notes_on_the_results": {"notes": ["Both edges belong to the majority spin.", "The structure was relaxed as a metal's, since r²SCAN+U leaves it no gap.", "The remaining notes are on the crystal's structure and ground state.", "The crystal comes out as a metal with its U, which suits insulators: a U favours moments, and an order of charges or orbitals that would open a gap can be missed."]}, "run_times": {"this_property": ["HSE06 single point with band energies, 3 runs (9 atoms, 96 k-points, spin-polarised): from 1.7 min to 16 min (both of those: bands at 7 k-points) on 16 vCPUs (Intel Xeon), summing to 20 min.", "PBEsol+U single point, 6 runs (9 atoms, 3×3×3 k-mesh, spin-polarised): 8 to 10 s each on 4 vCPUs (Intel Xeon), summing to 56 s.", "PBEsol+U search for the lowest filling of the orbitals (9 atoms, 3×3×3 k-mesh, spin-polarised, light settings): 7 s on 4 vCPUs (Intel Xeon).", "Together these used 5.3 vCPU-hours."]}}